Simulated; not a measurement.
{"formula": "MgPd6Au5", "space_group": "Cmmm", "property": "plasma frequency and Fermi velocity", "method": {"name": "r²SCAN", "program": "Our DFT code and BoltzTraP2 26.3.1", "known_error": "In our tests on 28 metals, its plasma frequencies missed the measured ones by 13% in the median and were mostly too high, most of all in the magnets Fe and FeSn, at 1.7 and 2.6 times the measured."}, "notes": ["BoltzTraP2 interpolated the bands from 1222 irreducible k-points. The sums over the Fermi surface are at 300 K, without spin–orbit coupling. The plasma frequency is Drude's, unscreened. All electrons are taken to have one mean free path λ, which isn't calculated. Correlations that make electrons heavier are left out."], "structure": {"cell": {"a": 4.494, "b": 13.489, "c": 6.401}, "sites": [["Mg", "2a", 0, 0, 0], ["Pd", "4l", 0, 0.5, 0.2417], ["Pd", "8n", 0, 0.1653, 0.2486], ["Au", "2d", 0, 0, 0.5], ["Au", "4i", 0, 0.3324, 0], ["Au", "4j", 0, 0.3355, 0.5]], "relaxed_in": "r²SCAN", "starting_structure": "a calculated one from the Alexandria database"}, "values": {"plasma_frequency_eV": 5.22, "rms_fermi_velocity_1e5_m_per_s": 7.87, "resistivity_times_mean_free_path_1e-16_ohm_m2": 15.4, "lowest_plasma_frequency_eV": 5.16, "highest_plasma_frequency_eV": 5.33, "resistivity_times_mean_free_path_along_best_axis_1e-16_ohm_m2": 15.0, "resistivity_times_mean_free_path_along_worst_axis_1e-16_ohm_m2": 16.0}, "ground_state": {"method": "r²SCAN", "program": "our DFT code", "energy_above_hull_meV_per_atom": 20, "magnetic_order": "none"}, "repeats": [{"of": "a sum over the Fermi surface", "report": ["Fermi surface at 300 K, on the structure that our DFT code relaxed, by BoltzTraP2 on VASP's bands in r²SCAN without spin–orbit coupling.", "The plasma frequency is 5.33 eV along a, 5.17 along c and 5.17 along b, with a root mean square of 5.22. The root-mean-square velocity is 7.94 × 10⁵ m/s. On its own k-mesh and at 300 K, this sum has 0.27 states per eV and atom at the Fermi level.", "With one mean free path for all electrons, the resistivity times that path is 15.1 × 10⁻¹⁶ Ω m² along a, 15.3 along c and 16.0 along b, with a harmonic mean of 15.5.", "Each run chooses its own uniform k-mesh, which here has 8,232 points, so part of any difference from another run may be the mesh's."], "run_times": {"this_calculation": ["BoltzTraP2, band interpolation and Boltzmann transport, 4 runs (12 atoms, 7 bands): from 7 s (83 irreducible k-points) to 13 s (1,222 irreducible k-points) on 4 vCPUs (AMD EPYC), summing to 40 s."]}}], "notes_on_the_results": {"notes": ["The plasma frequency is 5.33 eV along a, 5.17 along c and 5.16 along b, with a root mean square of 5.22. On their own k-mesh, these sums have 0.27 states per eV and atom at the Fermi level.", "The resistivity times λ is 15.0 × 10⁻¹⁶ Ω m² along a, 15.2 along c and 16.0 along b, with a harmonic mean of 15.4.", "The remaining notes are on the crystal's structure and ground state.", "Started from a learned potential's guess instead, DFT relaxes the crystal into another form, with space group Cmmm and 16.04 Å³ per atom, which is 10 meV per atom lower.", "Another structure of this formula, one from Alexandria in space group Immm, lies 10 meV per atom below the crystal."]}, "run_times": {"this_property": ["Our DFT code, r²SCAN single point with band energies, 8 runs (12 atoms, 216 k-points): from 20 s (bands at 83 k-points) to 56 s (bands at 611 k-points) on 16 vCPUs (Intel Xeon), summing to 4.4 min.", "BoltzTraP2, band interpolation and Boltzmann transport, 4 runs (12 atoms, 7 bands): from 7 s (83 irreducible k-points) to 14 s (1,222 irreducible k-points) on 4 vCPUs (AMD EPYC), summing to 37 s.", "Together these used 73 vCPU-minutes."]}}